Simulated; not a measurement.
{"formula": "Pt5AlP", "space_group": "P4/mmm", "property": "Seebeck coefficient against doping and temperature", "of": {"carriers": "electrons"}, "method": {"name": "Boltzmann equation at a constant relaxation time, on HSE06's bands with spin–orbit coupling, as our own script fitted them to its levels and r²SCAN's", "program": "The DFT code and BoltzTraP2 26.3.1", "known_error": "In our tests on five undoped semimetals at 300 K, it had the wrong sign in two, and missed the measured coefficients by 8 to 79 μV/K, while it gave another, Fe₂VAl, a false gap of about 1 eV. In later tests with the DFT code on ScAs and WSi₂, whose bands overlap by over 1 eV, it had the right signs, and missed their small coefficients by up to 7 μV/K. Our only test on a doped crystal whose bands overlap by over 0.1 eV in r²SCAN was Cu₃SbSe₄, which is really a semiconductor, and there it missed measured coefficients by up to 370 μV/K."}, "notes": ["Each mass is that of one parabolic band with as many electrons and the same conductivity or Seebeck coefficient. Those are of the electrons alone, and count the undoped crystal's own among them.", "The values without an axis are for grains of all orientations side by side.", "While one sign of carrier conducts, the coefficient depends on how the relaxation time changes with energy, and not on its length. The second set of values has scattering in proportion to the density of states, which in doped crystals missed measurements by more, nearly always falling short, and sometimes had the wrong sign. Among undoped semimetals it had the measured sign in CoSi, NbP, NbAs, TaAs and ScAs, but on r²SCAN's bands not in Fe₂VAl.", "Doping only moves the Fermi level in the static crystal's bands, which is crude at 10²¹ per cm³. Phonon drag and polarons are left out, and whether the crystal can be so doped or so heated isn't calculated."], "caution": "Some of these results are doubtful; see the notes after them.", "structure": {"cell": {"a": 3.915, "c": 6.829}, "sites": [["Pt", "1a", 0, 0, 0], ["Pt", "4i", 0, 0.5, 0.2874], ["Al", "1c", 0.5, 0.5, 0], ["P", "1b", 0, 0, 0.5]], "relaxed_in": "r²SCAN", "starting_structure": "a calculated one from the Materials Project"}, "values": {"net_doping_per_cm3": [1e+18, 1e+19, 1e+20, 1e+21], "seebeck_coefficient_microvolt_per_K": {"300 K": [0, 0, 0, -3], "600 K": [1, 1, 0, -7], "900 K": [1, 1, 0, -11]}, "seebeck_coefficient_with_scattering_by_density_of_states_microvolt_per_K": {"300 K": [5, 5, 8, 15], "600 K": [6, 6, 9, 26], "900 K": [8, 8, 10, 29]}, "seebeck_coefficient_by_axis_microvolt_per_K": {"a": {"300 K": [0, 0, -1, -5], "600 K": [1, 1, 0, -10], "900 K": [3, 3, 1, -14]}, "c": {"300 K": [1, 1, 0, -1], "600 K": [0, 0, 0, -3], "900 K": [-2, -2, -2, -8]}}, "conductivity_over_relaxation_time_1e18_per_ohm_m_s": {"300 K": [190, 190, 190, 200], "600 K": [190, 190, 190, 200], "900 K": [200, 200, 200, 200]}, "conductivity_over_relaxation_time_by_axis_1e18_per_ohm_m_s": {"a": {"300 K": [160, 160, 160, 170], "600 K": [160, 160, 160, 170], "900 K": [170, 170, 170, 170]}, "c": {"300 K": [260, 260, 260, 260], "600 K": [260, 260, 260, 260], "900 K": [260, 260, 260, 260]}}, "undoped_seebeck_coefficient_microvolt_per_K": {"300 K": 0, "600 K": 1, "900 K": 1}, "undoped_seebeck_coefficient_with_scattering_by_density_of_states_microvolt_per_K": {"300 K": 5, "600 K": 6, "900 K": 8}, "undoped_seebeck_coefficient_by_axis_microvolt_per_K": {"a": {"300 K": 0, "600 K": 1, "900 K": 3}, "c": {"300 K": 1, "600 K": 0, "900 K": -2}}, "undoped_conductivity_over_relaxation_time_1e18_per_ohm_m_s": {"300 K": 190, "600 K": 190, "900 K": 200}, "undoped_conductivity_over_relaxation_time_by_axis_1e18_per_ohm_m_s": {"a": {"300 K": 160, "600 K": 160, "900 K": 170}, "c": {"300 K": 260, "600 K": 260, "900 K": 260}}, "undoped_carriers_of_each_sign_per_cm3": {"300 K": 1.2e+21, "600 K": 1.2e+21, "900 K": 1.3e+21}, "fermi_level_above_the_conduction_band_bottom_eV": {"300 K": [0.68, 0.68, 0.7, 0.84], "600 K": [0.68, 0.68, 0.69, 0.83], "900 K": [0.67, 0.68, 0.69, 0.82]}, "conductivity_mass_in_electron_masses": {"300 K": [0.49, 0.49, 0.5, 0.55], "600 K": [0.49, 0.49, 0.5, 0.55], "900 K": [0.5, 0.5, 0.51, 0.56]}, "seebeck_mass_in_electron_masses": {"300 K": [0.56, 0.56, 0.6, 0.87], "600 K": [0.59, 0.6, 0.62, 0.92], "900 K": [0.66, 0.66, 0.69, 0.99]}, "highest_power_factor_over_relaxation_time_1e10_W_per_m_K2_s": {"300 K": 0.19, "600 K": 1.0, "900 K": 2.6}, "doping_at_that_power_factor_per_cm3": {"300 K": 1e+21, "600 K": 1e+21, "900 K": 1e+21}, "seebeck_coefficient_at_that_power_factor_microvolt_per_K": {"300 K": -3, "600 K": -7, "900 K": -11}, "overlap_of_these_bands_eV": 1.43}, "ground_state": {"method": "r²SCAN", "program": "dft", "energy_above_hull_meV_per_atom": 0, "magnetic_order": "none"}, "notes_on_the_results": {"notes": ["The bands are r²SCAN's, corrected by a fit to HSE06's own levels at 54 k-points. Near the edges the fit misses a point that is left out of it by about 16 meV, on average.", "The bands have an overlap of 1.43 eV, against an overlap of 1.17 eV in r²SCAN with spin–orbit coupling. A narrow gap or an overlap can change much with the method, and these results with it.", "Within 0.3 eV of their bottom, the conduction bands have minima at a point near k = (0.5, 0.41, 0) (4 valleys). Here k is in the reciprocal axes of the conventional cell. Valleys with a barrier of under 15 meV between them count as one.", "BoltzTraP2 interpolated the bands from 801 k-points that symmetry leaves distinct, and misses further points in and around the overlap by about 4 meV.", "If the real crystal has a gap, even HSE06 may leave it too narrow or closed, since the structure was relaxed without one, which can move the bonds that set it.", "The undoped crystal's own electrons and holes change the coefficient by 10 μV/K or more up to 10²¹ per cm³ at 300 K, up to 10²¹ at 600 K and up to 10²¹ at 900 K, and the second set's often at heavier doping and lower temperature too. Those values, of which some even have their sign reversed, hang on the overlap, and on giving electrons and holes the same relaxation time.", "The undoped values hang on the overlap, and the coefficient above all on the assumption that electrons and holes have the same relaxation time.", "The highest power factor is sought among the dopings of 10¹⁷ to 10²¹ per cm³ that give the coefficient the carriers' own sign, and leave the Fermi level within 0.5 eV of the overlap. At 300, 600 and 900 K it is still rising at one of those limits. At 300, 600 and 900 K its coefficient is under 100 μV/K in size, so the carriers' own conduction of heat would leave a poor thermoelectric."]}, "run_times": {"this_property": ["r²SCAN+SOC single point with band energies, 11 runs (7 atoms, 486 k-points): from 9 s (bands at 12 k-points) to 21 s (bands at 131 k-points) on 16 vCPUs (AMD EPYC), summing to 3.0 min.", "Gaussian-process model of a hybrid's correction to the bands, 4 runs: 1 to 2 s each on 4 vCPUs (Intel Xeon), summing to 5 s.", "HSE06+SOC single point with band energies, 3 runs (7 atoms, 75 k-points, light settings): from 3.9 min (bands at 12 k-points) to 6.3 min (bands at 18 k-points) on 16 vCPUs (AMD EPYC), summing to 14 min.", "BoltzTraP2, band interpolation and Boltzmann transport (7 atoms, 11 bands, 801 irreducible k-points): 36 s on 4 vCPUs (AMD EPYC).", "BoltzTraP2, band interpolation and search for valleys (7 atoms, 11 bands, 801 irreducible k-points): 32 s on 4 vCPUs (AMD EPYC).", "Together these used 4.7 vCPU-hours."]}}